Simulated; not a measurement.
{"formula": "K4U3TiN8", "space_group": "C2", "property": "relaxed structure and formation energy", "method": {"name": "r²SCAN", "program": "dft", "known_error": "On compounds of Pa to Cm in our tests, with or without rVV10, it missed over 50 measured formation enthalpies by 0.07 to 0.08 eV per atom and 147 volumes by 2.2% on average. Its competing phases and elements may have used any of our builds. Put on one zero, their energies agreed within 0.13 meV per atom in nine of ten, but about one magnetic run in fifty ended in another state."}, "notes": ["A learned potential took the relaxation's first steps, and DFT finished it. No distortion of lower symmetry was looked for, except any that an order of spins or orbitals brings, so the crystal may be unstable against one.", "The values with spin–orbit coupling rest on a further run, with no atom moved and the spins started along c. All the others leave it out. With Pa to Cm we haven't tested the coupling's effect on the formation energy against measurement, and it can differ much between functionals and between programs.", "The hull is built from a list of measured and predicted phases of these elements, in the same method. Most of those were relaxed by a learned potential and then loosely by DFT, which in a few left the potential's cell as it was.", "In our tests the cohesive energies of 22 transition metals missed by 0.4 eV per atom on average, and a compound carries its elements' errors in proportion.", "In our tests the cohesive energies of Th to Cm missed by up to 1 eV per atom.", "A label such as K1 counts that element's sites, in the structure's order.", "The formation energy is relative to bcc K, α-U, ω-Ti (lower in r²SCAN than its usual form) and N₂ molecules.", "Our list of phases has no other structure of this formula, so none was compared.", "A partly filled 5f shell has several states in r²SCAN, and a calculation can end in one that is up to 0.1 eV per atom above the lowest, with another gap and another ranking of the magnetic orders. An order of the 5f electrons can distort a crystal far more here than it really does: in our tests it strained a cubic one by 3.5%. In our tests against measurement, r²SCAN bound U₂N₃ too strongly, by 0.12 to 0.15 eV per atom, though it had UN's formation energy right.", "The moments on uranium are the spins alone, without the orbital moment, which opposes the spin and is usually as large or larger. The real moments on uranium, and their order, may be quite different, or they may vanish.", "Uranium has no stable isotope, so this crystal is radioactive.", "Whether the band gap is direct is left open, since the calculated cell, of 32 atoms, is nearly 8 copies of a smaller one, whose bands it folds together. r²SCAN puts the filled 5f levels of uranium too high and the empty ones too low, so the real gap may be much wider than r²SCAN's.", "Its two gaps alone don't show whether spin–orbit coupling has inverted the bands.", "With spin–orbit coupling a gap in r²SCAN is usually too narrow, unless the bands are inverted, so it needn't be nearer the real one than the gap without.", "r²SCAN can choose the wrong magnetic order, or give one to a crystal that really has none."], "caution": "Some of these results are doubtful; see the notes after them.", "structure": {"cell": {"a": 11.877, "b": 6.961, "c": 7.504, "beta": 122.31}, "sites": [["K", "2a", 0, 0, 0], ["K", "2a", 0, 0.4891, 0], ["K", "4c", 0.2443, 0.7641, 0.994], ["U", "2b", 0, 0.5123, 0.5], ["U", "4c", 0.2465, 0.7566, 0.4947], ["Ti", "2b", 0, 0.0478, 0.5], ["N", "4c", 0.0213, 0.251, 0.3399], ["N", "4c", 0.0302, 0.7274, 0.3246], ["N", "4c", 0.2096, 0.0103, 0.652], ["N", "4c", 0.2187, 0.5111, 0.6648]], "relaxed_in": "r²SCAN", "before_relaxation": {"source": "a calculated one from the Alexandria database", "space_group": "R-3m", "cell": {"a": 6.868, "c": 19.169}, "sites": [["K", "3a", 0, 0, 0], ["K", "9e", 0.5, 0, 0], ["U", "9d", 0.5, 0, 0.5], ["Ti", "3b", 0, 0, 0.5], ["N", "6c", 0, 0, 0.2216], ["N", "18h", 0.1662, 0.8338, 0.5532]]}}, "values": {"formation_energy_eV_per_atom": -1.164, "energy_above_hull_meV_per_atom": 35, "cohesive_energy_eV_per_atom": 5.09, "band_gap_eV": 0.59, "density_g_per_cm3": 6.53, "volume_Å3_per_atom": 16.39, "magnetic_order": "antiferromagnetic", "kind_of_order_is_decided_in_this_method": false, "net_moment_μB_per_formula_unit": 0.0, "formation_energy_with_spin_orbit_eV_per_atom": -1.199, "band_gap_with_spin_orbit_eV": 0.39, "dimensions_of_bonding": 3, "is_polar": true, "nearest_neighbours_Å": {"Ti–N": 1.96, "U–N": 2.15, "K–N": 2.81}, "neighbours": {"K1": "6 N (2 at 2.92, 2 at 2.95 and 2 at 2.99 Å)", "K2 and K3": "6 N at 2.81 to 3.02 Å", "U1": "6 N (2 at 2.15, 2 at 2.20 and 2 at 2.27 Å), 1 Ti at 3.23 Å and 4 U (2 at 3.40 and 2 at 3.48 Å) [UN₆ octahedron, angles 73 to 101°]", "U2": "6 N at 2.18 to 2.34 Å, 2 Ti at 3.32 and 3.58 Å and 4 U (1 at 3.40 and 3 at 3.48 Å) [UN₆ octahedron, angles 74 to 105°]", "Ti": "6 N (2 at 1.96, 2 at 2.13 and 2 at 2.71 Å) and 5 U (1 at 3.23, 2 at 3.32 and 2 at 3.58 Å) [TiN₆ octahedron, uneven bonds, angles 69 to 105°]", "N1 and N3": "1 Ti at 1.96 to 2.13 Å, 2 U at 2.24 to 2.34 Å and 3 K at 2.91 to 3.02 Å", "N2": "2 U at 2.15 and 2.18 Å (104° apart), 1 Ti at 2.71 Å and 3 K (1 at 2.81, 1 at 2.84 and 1 at 2.95 Å)", "N4": "3 U (1 at 2.20, 1 at 2.26 and 1 at 2.30 Å) and 3 K (1 at 2.91 and 2 at 2.92 Å)"}, "shortest_distances_of_other_pairs_Å": {"K–K": 3.36, "K–Ti": 3.68, "K–U": 3.69}, "lowest_mixture_of_other_formulas": [{"formula": "KUN2", "space_group": "R-3m", "share_of_atoms": 0.75, "formation_energy_eV_per_atom": -1.244, "structure_is_from": "our own calculations"}, {"formula": "K2TiN2", "space_group": "Ibam", "share_of_atoms": 0.112, "formation_energy_eV_per_atom": -0.856, "structure_is_from": "our own calculations"}, {"formula": "Ti9N10", "space_group": "P-1", "share_of_atoms": 0.085, "formation_energy_eV_per_atom": -1.882, "structure_is_from": "our own calculations"}, {"formula": "KN2", "space_group": "C2/m", "share_of_atoms": 0.054, "formation_energy_eV_per_atom": -0.21, "structure_is_from": "Alexandria"}], "energy_above_that_mixture_meV_per_atom": 35}, "notes_on_the_results": {"notes": ["As its structure relaxed, its spins took another pattern, or gathered on other atoms, than in any order that was first compared. In most such crystals with a gap, another of our runs found a state with parallel spins that lay nearly as low, or lower. So its lead over parallel spins may not measure their coupling, and the kind of order isn't decided.", "The crystal's relaxation began in space group R-3m with 16 atoms in the primitive cell, and didn't keep that symmetry.", "Through its 6 N, each U shares edges with 4 U and 2 Ti. Through its 6 N, Ti shares edges with 6 U. That count leaves out K.", "Against the structure on which the magnetic orders were first compared, the lowest one's relaxation strains the crystal by up to 1.8% and shifts atoms by up to 0.29 Å."]}, "run_times": {"relaxation_and_ground_state": ["The learned potential PET-OMat, first guess at the structure, which DFT may not use (16 atoms): 10 s on 4 vCPUs (AMD EPYC).", "r²SCAN single point, 2 runs (16 atoms): 14 s (200 k-points, light settings) and 15 s (50 k-points, spin-polarised) on 4 vCPUs (Intel Xeon).", "r²SCAN single point, 10 runs (spin-polarised): from 15 s (16 atoms, 200 k-points, light settings) to 3.8 min (32 atoms, 512 k-points) on 16 vCPUs (Intel Xeon), summing to 15 min.", "r²SCAN relaxation, 3 runs (spin-polarised): from 95 s (16 atoms, 196 k-points, 6 steps) to 19 min (32 atoms, 48 k-points, 25 steps) on 16 vCPUs (Intel Xeon), summing to 25 min.", "r²SCAN single point with band energies, 3 runs (32 atoms, spin-polarised): from 41 s (30 k-points, bands at 12 k-points) to 6.8 min (512 k-points, bands at 30 k-points) on 16 vCPUs (Intel Xeon), summing to 14 min.", "r²SCAN+SOC single point with band energies, 2 runs (32 atoms, 30 k-points): 39 s (bands at 12 k-points) and 77 s (with a search for the band edges over many further k-points) on 16 vCPUs (AMD EPYC).", "Together these used 15 vCPU-hours."]}}